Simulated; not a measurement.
{"formula": "Sr2MnO4", "space_group": "I4/mmm", "property": "pair of antisites", "of": {"defect": "Mn and Sr on each other's sites", "charge": 0}, "method": {"name": "r²SCAN+U (U = 1.7 eV on Mn) supercell, relaxed in a fixed cell", "program": "dft", "known_error": "It wasn't checked against measurement; in our tests larger cells changed it by up to 0.52 eV, and may change it by more where the two atoms aren't neighbours or leave their sites."}, "notes": ["Two nearby atoms of unlike elements, from among Mn and Sr, were exchanged in an antiferromagnetic supercell of 84 atoms that repeats every 10.7 Å, and all atoms were relaxed in the fixed cell.", "Only the neutral defect was calculated, though in a crystal with a gap a charged one may cost less.", "The remaining notes are on the crystal's structure and ground state.", "In our tests on oxides, the gap in r²SCAN with a U missed measured ones by 0.5 eV on average, and was about as often too wide as too narrow.", "r²SCAN+U can choose the wrong magnetic order, or give one to a crystal that really has none."], "caution": "Some of these results are doubtful; see the notes after them.", "values": {"energy_to_exchange_two_nearby_atoms_eV": 6.84}, "structure": {"cell": {"a": 3.789, "c": 12.494}, "sites": [["Sr", "4e", 0, 0, 0.3557], ["Mn", "2a", 0, 0, 0], ["O", "4c", 0, 0.5, 0], ["O", "4e", 0, 0, 0.1554]], "relaxed_in": "r²SCAN+U (U = 1.7 eV on Mn)", "starting_structure": "a measured one from the Crystallography Open Database"}, "ground_state": {"method": "r²SCAN+U", "program": "dft", "energy_above_hull_meV_per_atom": 0, "magnetic_order": "antiferromagnetic"}, "notes_on_the_results": {"notes": ["The pair is Mn–Sr (3.23 Å), whose exchange takes 6.84 eV.", "The mean distance to the atoms that were nearest to each site goes from 1.91 to 2.23 Å with Sr on Mn's site (6 O, which end at 2.15 to 2.38 Å) and from 2.63 to 2.59 Å with Mn on Sr's site (9 O, which end at 1.76 to 3.84 Å). Those atoms are each site's nearest before the swap, and needn't be so afterwards. The distances that shorten by 0.4 Å or more, to under 3.6 Å, are 1 Mn–O from 2.50 to 1.76 Å, 2 Mn–O from 2.68 to 1.81 Å, 2 Mn–Sr from 3.78 to 3.22 Å, 1 Mn–Mn from 3.23 to 2.71 Å, 2 Mn–O from 2.62 to 2.10 Å, 1 O–Sr from 4.54 to 3.60 Å and 7 more, which may include new bonds. In all, 1 Mn and 2 O move by 0.9 to 1.1 Å.", "The exchanged atoms' moments: Mn +2.4 μB, against +2.5 on its own site. Each is counted in a sphere whose size follows the atom's shortest bond, so part of a change can come from that. The crystal's gap in r²SCAN+U is 1.22 eV, and the swap leaves no level deep in it, and no free electrons or holes. Its filled levels lie up to about 0.3 eV above the valence band.", "With a U, electrons can settle in several states. Those beside the swap weren't fully searched, and no start moved an electron between atoms, so a lower state may have been missed.", "A learned potential (PET-OMat) gave DFT its first guess. It also pushed the atoms around this pair to look for other minima, and the lowest that it reached in that way led DFT to the form that counts. Also relaxed: the same pair from its first guess, 0.71 eV higher."]}, "run_times": {"this_property": ["The learned potential PET-OMat, relaxations of a supercell with an antisite pair (84 atoms, 1 defect position): 1.8 min on 16 vCPUs (AMD EPYC).", "r²SCAN+U relaxation in a fixed cell, 3 runs (84 atoms, 8 k-points, spin-polarised): from 84 s (6 steps) to 4.0 min (15 steps) on 16 vCPUs (AMD EPYC), summing to 7.2 min.", "r²SCAN+U single point, 3 runs (84 atoms, spin-polarised): from 40 s (8 k-points) to 1.8 min (16 k-points) on 16 vCPUs (AMD EPYC), summing to 3.4 min.", "r²SCAN+U single point, 2 runs (14 atoms, spin-polarised): 14 s (48 k-points) and 18 s (96 k-points) on 4 vCPUs (AMD EPYC).", "Together these used 3.3 vCPU-hours.", "Its runs, timed or not, include those on the perfect crystal."]}}